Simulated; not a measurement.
{"material": "amorphous C₅₅Si₄₅ at 2.660 g/cm³", "family": "covalent amorphous films", "design": {"base": "Si", "second": "C", "second_percent": 55, "third": null, "third_percent": 0, "fourth": null, "fourth_percent": 0, "packing": 101}, "nominal_atomic_percent": {"C": 55.0, "Si": 45.0}, "method": "One cell of this glass, which learned potentials quenched from the melt and DFT then relaxed. One cell's values scatter about the glass's. Springs hindered gas molecules from forming while it was hot, and where there is Si they also hinder any O from bonding to C or H. The density is an input. So fast a quench leaves far more dangling bonds than a real film has, and the composition may really crystallise or unmix. VASP then calculated the cells in r²SCAN+rVV10 at one k-point, without spin. A cell counts as relaxed if no force is over 0.15 eV/Å. A learned potential proposes how the ions follow a strain or a field, and directions in which it slides are pinned. That can leave one cell's modulus a fifth too high. The moduli are Voigt's averages, an upper bound. Neighbours are counted within 0.4 Å of the sum of their covalent radii but not across four-membered rings, and their means are over the atoms other than hydrogen. The mean bond length averages each kind of bond's median, and leaves out bonds to hydrogen. The formation energy is from the elements' crystals and molecules, whose runs had their own cutoff and k-meshes, with no correction. The electrons' responses are plain r²SCAN's. The spectrum is of independent electrons on a finer mesh, with the empty bands raised by HSE06's shift. The index is at 633 nm, from ε∞ in a finite field, with that spectrum's dispersion. A defect's absorption can pull a cell's index below √ε∞.", "check_against_measurements": {"summary": "Against measurements on deposited films, at their measured densities, this method's mean error, and its root-mean-square error in a change, were: Young's modulus 15% high and 31% (9 cases, and 4 with no value); index 31% high and 76% (10 cases, and 7 with no value); dielectric constant κ 4% low and 23% (13 cases, and 1 with no value). Over amorphous materials of all sorts, they were 1% high and 2% for 50 bond lengths, and 1% high and 13% for 53 coordination numbers. The index did no better than predicting no change. No formation energy or thermal conductivity was compared.", "properties": {"Young's modulus": {"bar": "missed, with an error in a change of 31%, against a bar of 22% and 143% for predicting no change", "least_change_taken_as_resolved": "37%"}, "dielectric constant κ": {"bar": "missed, with an error in a change of 23%, against a bar of 15% and 40% for predicting no change", "least_change_taken_as_resolved": "27%"}, "mean bond length": {"bar": "missed, with an error in a change of 2.7% among films, against a bar of 2% and 22% for predicting no change", "least_change_taken_as_resolved": "4%"}, "mean coordination number": {"bar": "missed, with an error in a change of 13% (15% among films), against a bar of 10% and 69% for predicting no change", "least_change_taken_as_resolved": "17%"}}, "failed": {"refractive index": "an error in a change of 76%, against a bar of 3.5% and 18% for predicting no change"}}, "atoms_in_the_cell": {"C": 55, "Si": 45}, "density_g_per_cm3": 2.66, "youngs_modulus_gpa": 275.292, "mean_coordination": 3.92, "mean_bond_length_angstrom": 1.904, "formation_energy_ev_per_atom": 0.255, "pressure_gpa": -12.266, "static_dielectric_constant": 11.248, "refractive_index": 2.853, "bulk_modulus_gpa": 129.26, "shear_modulus_gpa": 120.21, "electronic_dielectric_constant": 7.527, "hse06_gap_between_levels_at_gamma_ev": 1.276, "failures": [], "structure_from_the_learned_potential": {"cubic_cell_side_angstrom": 10.631, "positions_angstrom": {"C": [[3.721, 6.527, 4.505], [7.21, 8.913, 3.104], [0.12, 9.456, 5.717], [9.124, 6.407, 5.697], [4.948, 6.129, 1.702], [1.39, 6.688, 5.321], [7.754, 1.809, 3.552], [3.745, 1.613, 5.363], [5.242, 4.258, 4.271], [6.813, 2.293, 8.748], [2.534, 7.319, 4.941], [2.666, 9.741, 3.002], [1.417, 2.523, 6.557], [3.693, 1.464, 8.425], [0.29, 10.042, 1.553], [2.139, 5.843, 9.641], [10.186, 7.521, 2.957], [0.989, 8.669, 8.972], [4.956, 2.152, 2.131], [2.651, 1.31, 0.774], [4.275, 7.945, 9.878], [6.995, 0.546, 0.488], [3.982, 10.602, 7.903], [0.037, 7.554, 8.302], [6.725, 7.536, 3.685], [4.294, 3.733, 10.172], [9.556, 10.071, 5.062], [9.893, 0.85, 9.718], [6.494, 1.201, 4.342], [9.734, 4.287, 3.205], [8.129, 3.24, 0.54], [10.611, 4.525, 7.801], [2.435, 4.347, 2.147], [7.975, 6.006, 8.588], [7.855, 9.178, 7.798], [1.059, 5.204, 4.897], [5.555, 0.394, 10.472], [9.023, 8.531, 10.627], [3.354, 4.492, 7.058], [6.621, 0.882, 5.891], [4.702, 9.372, 5.087], [2.22, 7.472, 1.199], [8.376, 3.411, 6.103], [6.603, 8.794, 8.246], [9.08, 2.028, 6.776], [4.102, 9.582, 2.273], [6.74, 4.799, 3.937], [0.299, 1.585, 9.198], [10.505, 5.587, 0.439], [9.544, 10.294, 2.217], [0.84, 1.736, 3.603], [1.445, 10.106, 5.952], [4.866, 6.554, 9.295], [8.007, 5.944, 1.297], [5.903, 6.48, 6.29]], "Si": [[5.158, 2.089, 9.426], [0.974, 3.786, 3.422], [3.594, 5.084, 8.867], [2.046, 9.979, 7.936], [7.989, 9.707, 1.239], [4.983, 2.363, 4.044], [1.206, 8.535, 2.296], [8.09, 1.712, 9.981], [6.294, 6.873, 8.101], [8.845, 7.828, 8.81], [2.801, 9.187, 4.813], [2.128, 1.107, 9.542], [1.71, 5.674, 0.871], [3.242, 2.577, 6.947], [5.114, 9.603, 9.139], [4.835, 0.203, 6.201], [10.572, 2.598, 7.674], [7.349, 6.36, 5.061], [5.707, 10.004, 3.582], [4.341, 0.529, 1.24], [9.458, 7.052, 1.151], [8.946, 5.056, 7.076], [4.52, 5.259, 5.752], [9.053, 8.997, 3.533], [1.778, 1.292, 5.242], [3.496, 3.027, 1.123], [10.117, 5.912, 4.13], [10.456, 9.74, 10.353], [5.307, 5.271, 0.042], [2.373, 7.69, 9.93], [9.222, 4.5, 1.418], [9.578, 0.897, 3.655], [0.366, 5.754, 9.144], [5.225, 7.624, 4.929], [1.619, 0.58, 2.208], [6.958, 2.085, 1.736], [10.597, 7.6, 6.319], [8.168, 3.566, 4.208], [7.51, 4.996, 10.31], [1.403, 4.382, 6.494], [3.94, 5.282, 3.086], [7.248, 2.287, 7.059], [8.317, 0.1, 6.452], [6.652, 6.093, 2.518], [4.095, 7.85, 1.241]]}}, "structure_relaxed_by_dft": {"cubic_cell_side_angstrom": 10.631, "positions_angstrom": {"C": [[3.701, 6.525, 4.504], [7.226, 8.908, 3.122], [0.119, 9.469, 5.738], [9.106, 6.406, 5.704], [4.954, 6.115, 1.7], [1.391, 6.697, 5.336], [7.77, 1.81, 3.54], [3.734, 1.616, 5.344], [5.235, 4.258, 4.278], [6.817, 2.317, 8.752], [2.54, 7.329, 4.965], [2.677, 9.747, 3.01], [1.376, 2.505, 6.546], [3.687, 1.472, 8.405], [0.304, 10.022, 1.545], [2.144, 5.847, 9.644], [10.191, 7.522, 2.964], [0.998, 8.672, 8.973], [4.962, 2.161, 2.116], [2.658, 1.309, 0.765], [4.297, 7.956, 9.894], [7.002, 0.544, 0.492], [3.975, 10.592, 7.887], [0.045, 7.533, 8.323], [6.721, 7.539, 3.694], [4.28, 3.733, 10.155], [9.61, 10.08, 5.055], [9.894, 0.852, 9.705], [6.485, 1.198, 4.326], [9.74, 4.28, 3.219], [8.159, 3.231, 0.529], [10.605, 4.529, 7.81], [2.445, 4.348, 2.143], [7.974, 5.996, 8.591], [7.874, 9.164, 7.785], [1.047, 5.235, 4.91], [5.552, 0.403, 10.449], [9.017, 8.522, 10.621], [3.314, 4.49, 7.055], [6.614, 0.883, 5.869], [4.706, 9.359, 5.098], [2.233, 7.464, 1.221], [8.389, 3.404, 6.105], [6.619, 8.804, 8.231], [9.052, 2.016, 6.769], [4.122, 9.579, 2.278], [6.742, 4.799, 3.957], [0.305, 1.641, 9.229], [10.515, 5.585, 0.45], [9.543, 10.289, 2.206], [0.843, 1.74, 3.576], [1.452, 10.116, 5.958], [4.872, 6.54, 9.298], [8.007, 5.942, 1.301], [5.89, 6.474, 6.311]], "Si": [[5.151, 2.102, 9.423], [0.986, 3.779, 3.398], [3.585, 5.081, 8.861], [2.062, 9.981, 7.933], [7.991, 9.703, 1.221], [4.984, 2.368, 4.033], [1.201, 8.526, 2.293], [8.099, 1.695, 9.96], [6.299, 6.852, 8.111], [8.846, 7.798, 8.82], [2.828, 9.19, 4.808], [2.115, 1.154, 9.546], [1.722, 5.676, 0.874], [3.215, 2.572, 6.934], [5.112, 9.622, 9.13], [4.832, 0.207, 6.196], [10.553, 2.61, 7.697], [7.33, 6.35, 5.082], [5.71, 9.999, 3.577], [4.35, 0.531, 1.23], [9.46, 7.045, 1.15], [8.945, 5.048, 7.088], [4.5, 5.259, 5.762], [9.063, 8.985, 3.519], [1.769, 1.3, 5.219], [3.5, 3.027, 1.11], [10.105, 5.911, 4.136], [10.457, 9.749, 10.35], [5.3, 5.26, 0.043], [2.382, 7.687, 9.945], [9.227, 4.501, 1.43], [9.59, 0.911, 3.626], [0.372, 5.742, 9.167], [5.223, 7.613, 4.933], [1.625, 0.575, 2.194], [6.964, 2.079, 1.732], [10.573, 7.578, 6.361], [8.169, 3.557, 4.205], [7.519, 4.975, 10.306], [1.382, 4.371, 6.505], [3.936, 5.284, 3.081], [7.194, 2.322, 7.038], [8.323, 0.172, 6.481], [6.65, 6.091, 2.526], [4.109, 7.833, 1.253]]}}, "run_times": ["melt and quenches on learned NEPs in LAMMPS, and an anneal on PET-MAD-S 1.6, 6 runs (100 atoms): 4,954 to 5,126 s each on 4 vCPUs (AMD EPYC).", "r²SCAN+rVV10 relaxation in VASP, 5 runs (100 atoms): 253 to 1,039 s each on 16 vCPUs (AMD EPYC, Intel Xeon).", "r²SCAN response to a field in VASP, 3 runs (100 atoms): 652 to 1,876 s each on 16 vCPUs (AMD EPYC, Intel Xeon).", "r²SCAN+rVV10 force constants in VASP, 3 runs (100 atoms): 377 to 487 s each on 16 vCPUs (AMD EPYC, Intel Xeon).", "r²SCAN+rVV10 elastic constants in VASP, 5 runs (100 atoms): 421 to 759 s each on 16 vCPUs (AMD EPYC, Intel Xeon).", "HSE06 levels in VASP, 4 runs (100 atoms): 78 to 655 s each on 16 vCPUs (AMD EPYC, Intel Xeon).", "r²SCAN optical spectrum in VASP, 4 runs (100 atoms): 250 to 779 s each on 16 vCPUs (AMD EPYC, Intel Xeon).", "r²SCAN response to a field in VASP, with no result: 142 s on 16 vCPUs (AMD EPYC)."]}